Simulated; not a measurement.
{"formula": "La2Rh5Cu2In", "space_group": "P4/mbm", "property": "electric field gradients and quadrupole couplings", "method": {"name": "r²SCAN", "program": "dft", "known_error": "In our tests on 74 crystals, 83 quadrupole couplings of various elements lay typically 10% from the measured ones, and within 25% four times in five, though small ones can be far off."}, "notes": ["The gradients are for atoms at rest. Vzz is the tensor's principal value of largest size. A coupling is the size of eQVzz/h, for the isotope's tabulated quadrupole moment Q (Stone, IAEA, INDC(NDS)-0833, 2021). A site's number counts its element's sites in the structure's order.", "Spin–orbit coupling is left out, which can move the gradients at and beside In. In our tests it moved some heavy elements' by next to nothing, and Bi's in Bi₂Se₃ by over half."], "caution": "Some of these results are doubtful; see the notes after them.", "values": {"sites": {"La": {"Vzz_1e21_V_per_m2": 5.18, "asymmetry": 0.11, "isotope": "139La", "quadrupole_coupling_size_MHz": 25.8, "highest_NQR_line_MHz": 5.53}, "Rh1": {"Vzz_1e21_V_per_m2": -12.8, "asymmetry": 0.58}, "Rh2": {"Vzz_1e21_V_per_m2": -6.93, "asymmetry": 0.47}, "Cu": {"Vzz_1e21_V_per_m2": -6.93, "asymmetry": 0.54, "Vzz_axis": "along c", "isotope": "63Cu", "quadrupole_coupling_size_MHz": 36.8, "highest_NQR_line_MHz": 19.3}, "In": {"Vzz_1e21_V_per_m2": -6.49, "asymmetry": 0.0, "isotope": "115In", "quadrupole_coupling_size_MHz": 121, "highest_NQR_line_MHz": 20.2}}}, "structure": {"cell": {"a": 9.485, "c": 3.864}, "sites": [["La", "4g", 0.1777, 0.6777, 0], ["Rh", "2c", 0, 0.5, 0.5], ["Rh", "8j", 0.0685, 0.2105, 0.5], ["Cu", "4g", 0.3811, 0.8811, 0], ["In", "2a", 0, 0, 0]], "relaxed_in": "r²SCAN", "starting_structure": "a calculated one from the Alexandria database"}, "ground_state": {"method": "r²SCAN", "program": "dft", "energy_above_hull_meV_per_atom": 66, "magnetic_order": "none"}, "notes_on_the_results": {"notes": ["By Löwdin's projections, Cu's d orbitals hold 9.66 electrons, and dxy + dx²−y² − (dxz + dyz)/2 − dz² is +0.02, with z along the axis of Vzz. These counts move charge from anions to cations, so they compare only between sites with like neighbours, and to about 0.03 electron. A positive imbalance makes Vzz more positive, but uneven p orbitals, which aren't counted, often outweigh it.", "At La, Rh1, Rh2 and In, a coarser mesh of k-points may change the gradient by up to a quarter, or by 0.04 × 10²¹ V/m² where it is small."]}, "run_times": {"this_property": ["r²SCAN single point with electric field gradients, 2 runs (20 atoms): 28 s (252 k-points) and 34 s (550 k-points) on 16 vCPUs (Intel Xeon).", "r²SCAN single point (20 atoms, 252 k-points): 37 s on 16 vCPUs (Intel Xeon).", "Together these used 26 vCPU-minutes."]}}